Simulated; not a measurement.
{"formula": "Y2Ni2Sn3", "space_group": "Cmcm", "property": "relaxed structure and formation energy", "method": {"name": "r²SCAN", "program": "dft", "known_error": "On alloys and other crystals with few anions or none in our tests, it missed measured formation enthalpies by 0.05 eV per atom and volumes by 1.5% on average. Its competing phases and elements may have used any of our builds. Put on one zero, their energies agreed within 0.13 meV per atom in nine of ten, but about one magnetic run in fifty ended in another state."}, "notes": ["The values with spin–orbit coupling rest on a further run, with no atom moved. All the others leave it out.", "The hull is built from a list of measured and predicted phases of these elements, in the same method. Most of those were relaxed by a learned potential and then loosely by DFT, which in a few left the potential's cell as it was.", "In our tests the cohesive energies of 22 transition metals missed by 0.4 eV per atom on average, and a compound carries its elements' errors in proportion.", "The states at the Fermi level are averaged over about 0.1 eV.", "A label such as Y1 counts that element's sites, in the structure's order.", "The formation energy is relative to hcp Y (ferromagnetic in r²SCAN, unlike the real metal; the moments lower that metal by about 40 meV per Y atom), ferromagnetic fcc Ni and grey Sn.", "Our list of phases has no other structure of this formula, so none was compared.", "r²SCAN puts grey tin, the reference for Sn, about 0.1 eV per atom too far below white tin, the metal (against the real difference in Mehl et al., arXiv:2010.07168). So a metal's formation energy can be about 0.1 eV too high for each Sn atom, as our fit to measured intermetallics also finds, with a wide scatter. That changes its energy above the hull only where elemental Sn is a competing phase."], "values": {"formation_energy_eV_per_atom": -0.585, "energy_above_hull_meV_per_atom": 62, "cohesive_energy_eV_per_atom": 4.49, "band_gap_eV": 0.0, "states_at_fermi_level_per_eV_per_atom": 0.48, "unenhanced_sommerfeld_coefficient_mJ_per_K2_per_mol_of_atoms": 1.14, "density_g_per_cm3": 7.3, "volume_Å3_per_atom": 21.18, "magnetic_order": "none", "formation_energy_with_spin_orbit_eV_per_atom": -0.585, "band_gap_with_spin_orbit_eV": 0.0, "states_at_fermi_level_with_spin_orbit_per_eV_per_atom": 0.49, "dimensions_of_bonding": 3, "is_polar": false, "nearest_neighbours_Å": {"Ni–Sn": 2.6, "Y–Ni": 2.84, "Y–Sn": 3.1}, "neighbours": {"Y1": "9 Sn (4 at 3.10, 1 at 3.38 and 4 at 3.42 Å)", "Y2": "6 Ni (2 at 2.84 and 4 at 3.16 Å) and 6 Sn (4 at 3.14 and 2 at 3.16 Å) [2 more Sn at 3.67 Å]", "Ni": "4 Sn (3 at 2.60 and 1 at 2.61 Å), 3 Ni (1 at 2.78 and 2 at 2.88 Å) and 3 Y (1 at 2.84 and 2 at 3.16 Å)", "Sn1": "6 Ni (4 at 2.60 and 2 at 2.61 Å) and 3 Y (2 at 3.16 and 1 at 3.38 Å) [2 more Y at 3.67 Å]", "Sn2": "1 Ni at 2.60 Å, 2 Sn at 2.89 and 2.93 Å and 6 Y (2 at 3.10, 2 at 3.14 and 2 at 3.42 Å)"}, "shortest_distances_of_other_pairs_Å": {"Y–Y": 3.85}, "lowest_mixture_of_other_formulas": [{"formula": "YNiSn2", "space_group": "Pnma", "share_of_atoms": 0.571, "formation_energy_eV_per_atom": -0.6, "structure_is_from": "the Materials Project"}, {"formula": "YNiSn", "space_group": "Pnma", "share_of_atoms": 0.429, "formation_energy_eV_per_atom": -0.708, "structure_is_from": "the Materials Project"}], "energy_above_that_mixture_meV_per_atom": 62}, "structure": {"cell": {"a": 4.387, "b": 19.128, "c": 7.066}, "sites": [["Y", "4c", 0, 0.0397, 0.25], ["Y", "4c", 0, 0.8351, 0.25], ["Ni", "8f", 0, 0.2946, 0.5535], ["Sn", "4c", 0, 0.2164, 0.25], ["Sn", "8f", 0, 0.4253, 0.0455]], "relaxed_in": "r²SCAN", "before_relaxation": {"source": "a guess, made by putting other elements into a known structure and scaling its cell", "space_group": "Cmcm", "cell": {"a": 4.396, "b": 18.858, "c": 7.138}, "sites": [["Y", "4c", 0, 0.0509, 0.25], ["Y", "4c", 0, 0.8411, 0.25], ["Ni", "8f", 0, 0.302, 0.5551], ["Sn", "4c", 0, 0.222, 0.25], ["Sn", "8f", 0, 0.4326, 0.0594]]}}, "notes_on_the_results": {"notes": ["DFT reaches this structure both by itself and after a learned potential has taken the relaxation's first steps. No distortion of lower symmetry was looked for, except any that an order of spins or orbitals brings, so the crystal may be unstable against one.", "No lower state came from starting with parallel or opposed spins."]}, "run_times": {"relaxation_and_ground_state": ["The learned potential PET-OMat, first guess at the structure, which DFT may not use (14 atoms): 8 s on 4 vCPUs (AMD EPYC).", "r²SCAN single point, 4 runs (14 atoms): from 26 s (135 k-points, light settings) to 44 s (36 k-points, spin-polarised) on 4 vCPUs (Intel Xeon), summing to 2.2 min.", "r²SCAN single point, 9 runs: from 10 s (14 atoms, 135 k-points, spin-polarised, light settings) to 47 s (28 atoms, 60 k-points, spin-polarised, light settings) on 16 vCPUs, summing to 3.6 min.", "r²SCAN relaxation (14 atoms, 162 k-points, 6 steps): 49 s on 16 vCPUs (Intel Xeon).", "r²SCAN relaxation (14 atoms, 48 k-points, 5 steps): 37 s on 4 vCPUs (Intel Xeon).", "r²SCAN single point with band energies (14 atoms, 162 k-points, bands at 166 k-points): 16 s on 16 vCPUs (AMD EPYC).", "r²SCAN single point with density of states (14 atoms, 80 k-points, 640-point k-mesh for the density of states): 22 s on 16 vCPUs (Intel Xeon).", "r²SCAN+SOC single point with density of states (14 atoms, 80 k-points, 640-point k-mesh for the density of states): 43 s on 16 vCPUs (AMD EPYC).", "Together these used 1.7 vCPU-hours."]}}